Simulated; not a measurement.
{"formula": "Zn3V2TeO10", "space_group": "P2_1/c", "property": "band gap", "method": {"name": "HSE06, without phonons or spin–orbit coupling, but for the values that name the coupling", "program": "dft"}, "notes": ["The change that spin–orbit coupling makes to the gap is from HSE06 made self-consistent with it."], "values": {"band_gap_eV": 4.27, "gap_type": "direct", "valence_top_at": "Γ", "conduction_bottom_at": "Γ", "least_direct_gap_eV": 4.27, "band_gap_with_spin_orbit_eV": 4.26, "least_direct_gap_with_spin_orbit_eV": 4.26}, "measured": ["Measured on Zn3V2TeO10 (phase not stated): band gap 2.96 eV (monoclinic).", "Measured on Zn3V2TeO10 (monoclinic): band gap 2.96 eV."], "structure": {"cell": {"a": 5.247, "b": 30.438, "c": 5.499, "beta": 98.67}, "sites": [["Zn", "4e", 0.0793, 0.2267, 0.2163], ["Zn", "4e", 0.1933, 0.0581, 0.3541], ["Zn", "4e", 0.2776, 0.6297, 0.2309], ["V", "4e", 0.2533, 0.5551, 0.7808], ["V", "4e", 0.4273, 0.7055, 0.7702], ["Te", "4e", 0.1724, 0.1311, 0.9272], ["O", "4e", 0.0146, 0.1641, 0.1588], ["O", "4e", 0.105, 0.5848, 0.5147], ["O", "4e", 0.1162, 0.5789, 0.0171], ["O", "4e", 0.1848, 0.5018, 0.7608], ["O", "4e", 0.1851, 0.7397, 0.6426], ["O", "4e", 0.3023, 0.2309, 0.5665], ["O", "4e", 0.3154, 0.6683, 0.9473], ["O", "4e", 0.3858, 0.0996, 0.1724], ["O", "4e", 0.4283, 0.0646, 0.6703], ["O", "4e", 0.4695, 0.1761, 0.9772]], "relaxed_in": "r²SCAN", "starting_structure": "a calculated one from the Materials Project"}, "ground_state": {"method": "r²SCAN", "program": "dft", "energy_above_hull_meV_per_atom": 0, "band_gap_eV": 3.13, "band_gap_with_spin_orbit_eV": 3.12, "magnetic_order": "none"}, "notes_on_the_results": {"on_the_method": {"known_error": "In our tests on 35 oxides of early transition metals to which it gave over 4 eV, HSE06's gap was always wider than the measured one, mostly an edge of absorption, by 1.0 eV on average."}}, "run_times": {"this_property": ["HSE06 single point with band energies (64 atoms, 10 k-points, bands at 7 k-points): 3.0 min on 32 vCPUs (Intel Xeon).", "HSE06 single point (64 atoms, 10 k-points): 39 s on 32 vCPUs (Intel Xeon).", "HSE06+SOC single point (64 atoms, 10 k-points): 4.8 min on 32 vCPUs (AMD EPYC).", "Together these used 4.5 vCPU-hours."]}}